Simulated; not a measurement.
{"formula": "Ba8Bi4H2O", "space_group": "I4/mmm", "property": "band gap", "method": {"name": "HSE06, without phonons or spin–orbit coupling, but for the values that name the coupling", "program": "dft", "known_error": "In our tests on 56 compounds of Tl, Pb or Bi, HSE06 without spin–orbit coupling missed the measured gap by 0.5 eV on average, and was usually too wide."}, "notes": ["The change that spin–orbit coupling makes to the gap is from HSE06 made self-consistent with it.", "The gap with the coupling is the one to compare with measurement.", "In our tests on 16 gaps under 4 eV, HSE06 with the coupling was 0.2 eV narrower than measured on average, and it can be 1 eV narrower in an ionic crystal.", "Coordinates of k are in the reciprocal axes of the conventional cell.", "The remaining notes are on the crystal's structure and ground state.", "The ground state's two gaps alone don't show whether spin–orbit coupling has inverted the bands."], "caution": "Some of these results are doubtful; see the notes after them.", "values": {"band_gap_eV": 1.04, "gap_type": "direct", "valence_top_at": "zone-boundary point k = (0, 0, 1)", "conduction_bottom_at": "zone-boundary point k = (0, 0, 1)", "least_direct_gap_eV": 1.04, "band_gap_with_spin_orbit_eV": 0.47, "least_direct_gap_with_spin_orbit_eV": 0.47}, "structure": {"cell": {"a": 5.225, "c": 38.235}, "sites": [["Ba", "4c", 0, 0.5, 0], ["Ba", "4d", 0, 0.5, 0.25], ["Ba", "4e", 0, 0, 0.084], ["Ba", "4e", 0, 0, 0.3403], ["Bi", "4e", 0, 0, 0.1795], ["Bi", "4e", 0, 0, 0.4328], ["O", "2a", 0, 0, 0], ["H", "4e", 0, 0, 0.271]], "relaxed_in": "r²SCAN+rVV10", "starting_structure": "a calculated one from the Materials Project"}, "ground_state": {"method": "r²SCAN+rVV10", "program": "dft", "energy_above_hull_meV_per_atom": 6, "band_gap_eV": 0.83, "band_gap_with_spin_orbit_eV": 0.33, "magnetic_order": "none"}, "notes_on_the_results": {"notes": ["In so narrow a gap the coupling may have inverted the bands, which this calculation doesn't check."]}, "run_times": {"this_property": ["HSE06 single point with band energies (15 atoms, 25 k-points, bands at 3 k-points): 38 s on 16 vCPUs (AMD EPYC).", "HSE06+SOC single point with band energies (15 atoms, 25 k-points, bands at 1 k-point): 4.0 min on 16 vCPUs (AMD EPYC).", "Together these used 73 vCPU-minutes."]}}